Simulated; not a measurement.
{"formula": "CaY2SnO6", "space_group": "R-3", "property": "band gap", "method": {"name": "HSE06, without phonons or spin–orbit coupling, but for the values that name the coupling", "program": "dft", "known_error": "In our tests on crystals other than halides to which it gave 4 to 6 eV, HSE06 missed 14 measured band gaps by 0.4 eV on average, nearly always too narrow, and 28 edges of absorption by as much, either way."}, "notes": ["The change that spin–orbit coupling makes to the gap is from HSE06 made self-consistent with it.", "Coordinates of k are in the reciprocal axes of the conventional cell."], "values": {"band_gap_eV": 5.69, "gap_type": "indirect", "valence_top_at": "zone-boundary point k = (0.5, 0, 0.5)", "conduction_bottom_at": "Γ", "least_direct_gap_eV": 5.96, "least_direct_gap_at": "Γ", "band_gap_with_spin_orbit_eV": 5.69, "least_direct_gap_with_spin_orbit_eV": 5.95}, "structure": {"cell": {"a": 5.802, "c": 14.476}, "sites": [["Ca", "3a", 0, 0, 0], ["Y", "6c", 0, 0, 0.286], ["Sn", "3b", 0, 0, 0.5], ["O", "18f", 0.0155, 0.2871, 0.5892]], "relaxed_in": "r²SCAN", "starting_structure": "a calculated one from the Alexandria database"}, "ground_state": {"method": "r²SCAN", "program": "dft", "energy_above_hull_meV_per_atom": 99, "band_gap_eV": 4.7, "band_gap_with_spin_orbit_eV": 4.7, "magnetic_order": "none"}, "run_times": {"this_property": ["HSE06 single point with band energies, 2 runs (10 atoms): 5 s (3×3×3 k-mesh, bands at 1 k-point) and 15 s (50 k-points, bands at 2 k-points) on 16 vCPUs (AMD EPYC).", "HSE06+SOC single point with band energies (10 atoms, 3×3×3 k-mesh, bands at 1 k-point): 23 s on 16 vCPUs (AMD EPYC).", "Together these used 11 vCPU-minutes."]}}